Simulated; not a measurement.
{"formula": "LiGaS2", "space_group": "Pna2_1", "property": "relaxed structure and ground state", "method": {"name": "r²SCAN+rVV10", "program": "dft", "in_general": "The crystal is relaxed with density functional theory in a plane-wave PAW code, using r²SCAN+rVV10, with spin. That is r²SCAN, a meta-GGA functional, with the nonlocal rVV10 term for dispersion forces. DFT starts from a learned potential's guess (PET-MAD or PET-OMat) where that lies near the starting structure, and from the starting structure too where the guess goes far. A few collinear magnetic orders are tried wherever a moment survives, and the relaxation keeps the starting symmetry unless such an order lowers it. All this is at 0 K, for perfectly ordered crystals, without zero-point energy, spin–orbit coupling or a Hubbard U."}, "structure": {"cell": {"a": 6.503, "b": 7.829, "c": 6.217}, "sites": [["Li", "4a", 0.0851, 0.1223, 0], ["Ga", "4a", 0.074, 0.6259, 0.0038], ["S", "4a", 0.0671, 0.6172, 0.3708], ["S", "4a", 0.0933, 0.1355, 0.3881]], "relaxed_in": "r²SCAN+rVV10", "starting_structure": "a measured one from the Crystallography Open Database", "before_relaxation": {"space_group": "Pna2_1", "cell": {"a": 6.513, "b": 7.863, "c": 6.218}, "sites": [["Li", "4a", 0.083, 0.123, 0], ["Ga", "4a", 0.0735, 0.626, 0.0068], ["S", "4a", 0.0662, 0.6164, 0.3734], ["S", "4a", 0.0944, 0.1367, 0.392]]}}, "values": {"volume_Å3_per_atom": 19.78, "density_g_per_cm3": 2.95, "formation_energy_eV_per_atom": -1.19, "cohesive_energy_eV_per_atom": 3.89, "band_gap_eV": 3.66, "least_direct_gap_eV": 3.66, "magnetic_order": "none"}, "measured": ["Measured at an unlisted temperature: a = 6.513 Å, b = 7.863 Å and c = 6.218 Å (Isaenko et al., Crystal Research and Technology 38, 379, 2003; COD 1531588). The relaxed volume is 0.6% smaller. In the measured cell, the relaxed fractional coordinates put every atom within 0.03 Å of its measured place."], "notes_on_the_results": {"notes": ["Relaxed LiGaS₂: space group Pna2_1, 16 atoms in the primitive cell, 19.78 Å³ per atom, 2.95 g/cm³", "Neighbours: Li has 4 S (2 at 2.40, 1 at 2.42 and 1 at 2.43 Å) [LiS₄ tetrahedron, angles 107 to 114°]. Ga has 4 S (1 at 2.27 and 3 at 2.28 Å) [GaS₄ tetrahedron]. S1 has 2 Ga at 2.27 and 2.28 Å and 2 Li at 2.40 Å. S2 has 2 Ga at 2.28 Å and 2 Li at 2.42 and 2.43 Å. The shortest Li–Ga distance is 3.73 Å, Ga–Ga 3.79 Å and Li–Li 3.82 Å.", "Formation energy: −1.190 eV per atom, from bcc Li (space group Im-3m), α-Ga (space group Cmce) and orthorhombic S₈ (space group Fddd).", "Magnetism: no moments survive from a start with parallel spins.", "Band gap (r²SCAN+rVV10): 3.66 eV, direct, at Γ."]}, "run_times": {"this_calculation": ["r²SCAN+rVV10 single point, 2 runs (16 atoms): 11 s (36 k-points, spin-polarised) and 12 s (120 k-points) on 4 vCPUs (AMD EPYC).", "r²SCAN+rVV10 relaxation (16 atoms, 36 k-points, 6 steps): 11 s on 16 vCPUs (AMD EPYC).", "r²SCAN+rVV10 single point with band energies (16 atoms, 36 k-points, bands at 55 k-points): 19 s on 16 vCPUs (AMD EPYC).", "r²SCAN+rVV10 single point with band energies (16 atoms, 36 k-points, bands at 11 k-points): 8 s on 4 vCPUs (AMD EPYC).", "Together these used 10 vCPU-minutes."]}}